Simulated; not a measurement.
{"formula": "AgBiCoF6", "space_group": "P-31c", "property": "altermagnetism and spin splitting", "method": {"name": "r²SCAN+U (U = 2.3 eV on Co)", "program": "dft", "known_error": "Its classing of a given order agreed with a second analysis for all 137 antiferromagnets in our tests, so it is as sure as the calculated order and structure."}, "notes": ["These values belong to the calculated collinear order, which may well not be the real one, and another order would have others.", "In the calculated order, spins are opposed in all of the Co–Co pairs at 5.74 Å and in none at 5.86 Å. The real crystal's pattern can be another.", "The values leave out spin–orbit coupling.", "The remaining notes are on the crystal's structure and ground state.", "In our tests on five chlorides and bromides, the gap in r²SCAN with a U was up to 1.5 eV too narrow. We have tested no fluoride, whose gap may be several eV too narrow.", "With spin–orbit coupling a gap in r²SCAN+U is usually too narrow, so it needn't be nearer the real one than the gap without.", "r²SCAN+U can choose the wrong magnetic order, or give one to a crystal that really has none."], "caution": "The crystal's structure or ground state is in some doubt; see the notes after the results.", "values": {"is_altermagnet": false, "largest_spin_moment_within_a_sphere_μB": 2.65}, "structure": {"cell": {"a": 5.863, "c": 9.275}, "sites": [["Ag", "2b", 0, 0, 0], ["Bi", "2c", "1/3", "2/3", 0.25], ["Co", "2d", "2/3", "1/3", 0.25], ["F", "12i", 0.029, 0.376, 0.6341]], "relaxed_in": "r²SCAN+U (U = 2.3 eV on Co)", "starting_structure": "a calculated one from the Alexandria database"}, "ground_state": {"method": "r²SCAN+U", "program": "dft", "energy_above_hull_meV_per_atom": 97, "magnetic_order": "antiferromagnetic", "kind_of_order_is_decided_in_this_method": false}, "notes_on_the_results": {"notes": ["It isn't an altermagnet, since an inversion takes one spin's atoms to the other's, which makes the two spins' bands the same at every k-point. None of the orders that were searched is one.", "The remaining notes are on the crystal's structure and ground state.", "The magnetic order is undecided, since the lowest states are too close to rank with confidence."]}}